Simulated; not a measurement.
{"formula": "CuAsTeSe", "space_group": "R3m", "property": "refractive index and optical absorption", "method": {"name": "r²SCAN with spin–orbit coupling, by independent particles, with the shift that would give HSE06's gap without the coupling, and without excitons, local fields or phonons", "program": "dft", "known_error": "In our tests it missed 15 measured gaps of compounds of Tl, Pb or Bi by 0.4 eV on average, mostly too low, and eight refractive indices were 4% too high."}, "notes": ["Each transition is smeared by 0.1 eV, which limits how well an onset is placed.", "The onsets share the error of HSE06's gap. In our tests on 80 compounds of Cu or Ag, HSE06 missed the measured gap by 0.35 eV on average, and was usually too narrow.", "The remaining notes are on the crystal's structure and ground state.", "The ground state's two gaps alone don't show whether spin–orbit coupling has inverted the bands.", "r²SCAN+rVV10 puts Cu's and Ag's filled d levels too high, so such a compound's gap is typically 0.6 to 1.1 eV too narrow, and can close.", "With spin–orbit coupling a gap in r²SCAN+rVV10 is usually too narrow, unless the bands are inverted, so it needn't be nearer the real one than the gap without."], "caution": "Some of these results are doubtful; see the notes after them.", "structure": {"cell": {"a": 4.427, "c": 17.945}, "sites": [["Cu", "3a", 0, 0, 0], ["As", "3a", 0, 0, 0.4926], ["Te", "3a", 0, 0, 0.6366], ["Se", "3a", 0, 0, 0.1348]], "relaxed_in": "r²SCAN+rVV10", "starting_structure": "a calculated one from the Alexandria database"}, "values": {"refractive_index_at_long_wavelengths": 4.26, "electronic_permittivity": 18.1, "refractive_index_at_589_nm": 3.33, "refractive_index_at_589_nm_by_polarisation": {"across c": 3.53, "along c": 2.9}, "birefringence_at_long_wavelengths": 0.802, "birefringence_at_589_nm": 0.636, "abbe_number": null, "onset_of_direct_absorption_at_1_per_μm_eV": 0.76, "onset_above_band_gap_eV": 0.28, "onset_of_direct_absorption_at_10_per_μm_eV": 0.94, "direct_absorption_at_589_nm_per_μm": 50, "efficiency_of_an_ideal_solar_cell_0.5_μm_thick_by_direct_absorption_percent": 11.7}, "ground_state": {"method": "r²SCAN+rVV10", "program": "dft", "energy_above_hull_meV_per_atom": 138, "magnetic_order": "none"}, "notes_on_the_results": {"notes": ["Every transition is moved up by 0.36 eV, which without the coupling would make the least direct gap 0.88 eV, as in HSE06. The coupling narrows r²SCAN's least direct gap by 0.23 eV, to 0.29 eV, which the shift makes 0.65 eV. It narrows r²SCAN's band gap by 0.13 eV, and the same change turns the 0.61 eV in HSE06 into 0.48 eV.", "The polarisations' onsets lie close together: their spread, from where one reaches 1 per μm to where all do, is 0.01 eV.", "Up to 8 eV, the mean ε₂, smoothed by 0.1 eV, has peaks of 17 at 1.9 eV and 12 at 3.7 eV.", "Light of 589 nm lies above the direct gap, so the index there is the real part of a complex one, which we haven't tested and which can change fast with the wavelength. The mean index doesn't rise from 656 nm to 486, where it is 4.02 and 3.02, so it has no Abbe number.", "Sunlight (AM1.5G) offers 66.8 mA/cm² above the band gap of 0.48 eV, of which a film 500 nm thick on a mirror, with no reflection at its front, absorbs 58.2 by direct transitions. With only the radiative loss of a perfect absorber with that gap, a film's efficiency would be 11.7%. That is as uncertain as the absorption near the edge.", "Without the coupling, by the same functional and shift, absorption would reach 1 per μm at 0.88 eV, which is 0.27 eV above its band gap of 0.61 eV; at 589 nm the absorption would be 52 per μm and the index 3.30; a film's efficiency would be 16.0%.", "The shift exceeds the unshifted direct gap with the coupling, so the strength of the absorption near the edge is uncertain. The coupling could be strong enough here to have inverted the bands, which this crystal's symmetry wouldn't show. If it has, this isn't an ordinary insulator's spectrum."]}, "run_times": {"this_property": ["r²SCAN single point, 2 runs (4 atoms): 8 s (108 k-points) and 12 s (500 k-points) on 4 vCPUs (Intel Xeon).", "r²SCAN single point with band energies, 4 runs (4 atoms, 245 k-points): from 11 s (bands at 34 k-points) to 33 s (bands at 151 k-points) on 4 vCPUs (Intel Xeon), summing to 69 s.", "HSE06 single point with band energies (4 atoms, 196 k-points, bands at 4 k-points): 21 s on 16 vCPUs (AMD EPYC).", "HSE06 single point (4 atoms, 196 k-points): 25 s on 16 vCPUs (Intel Xeon).", "r²SCAN+SOC single point with band energies (4 atoms, 196 k-points, with a search for the band edges over many further k-points): 13 s on 16 vCPUs (Intel Xeon).", "r²SCAN+SOC ground state and band symmetries (4 atoms, 6×6×6 k-mesh): 18 s on 16 vCPUs (Intel Xeon).", "r²SCAN+SOC single point with independent-particle optics (4 atoms, 320 k-points, 20,480-point k-mesh for the optics, 106 bands): 3.7 min on 16 vCPUs (AMD EPYC).", "r²SCAN single point with independent-particle optics (4 atoms, 320 k-points, 20,480-point k-mesh for the optics, 53 bands): 93 s on 16 vCPUs (AMD EPYC).", "r²SCAN single point with independent-particle optics (4 atoms, 320 k-points, 53 bands, k·p interpolation between the k-points): 31 s on 4 vCPUs (Intel Xeon).", "Together these used 1.9 vCPU-hours."]}}